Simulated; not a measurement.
{"formula": "AgPd(IO3)3", "space_group": "P-1", "property": "the band gap as a Kohn–Sham gap plus an explicit derivative discontinuity", "method": {"name": "the GLLB-SC potential, starting from the crystal as relaxed in r²SCAN", "program": "GPAW 26.7.0", "run_in": "GLLB-SC", "in_general": "Kuisma and colleagues' potential (2010) models exact exchange, and jumps when an electron is added. It runs self-consistently on the ground state's structure, in any antiferromagnetic order, without spin–orbit coupling. Against measured gaps (Tran and Blaha's list, 2017), at measured cells, ours err by 0.35 eV without bias for 29 common s–p semiconductors. They average 0.8 eV too high for 19 wide-gap insulators, and 0.9 too low for four copper(I) compounds. GPAW gives the levels and the discontinuity, and our own scripts find the band edges. Any check in JDFTx uses pseudopotentials from an atomic solver of our own, since it can't read GPAW's files."}, "values": {"band_gap_in_GLLB-SC_in_eV": 2.98, "excess_of_the_least_direct_gap_over_the_band_gap_in_GLLB-SC_in_eV": 0.08}, "structure": {"cell": {"a": 7.385, "b": 8.078, "c": 8.519, "alpha": 63.18, "beta": 76.7, "gamma": 82.74}, "sites": [["Ag", "2i", 0.3085, 0.164, 0.1635], ["Pd", "1a", 0, 0, 0], ["Pd", "1b", 0, 0, 0.5], ["I", "2i", 0.2588, 0.6448, 0.7632], ["I", "2i", 0.2815, 0.2054, 0.5992], ["I", "2i", 0.3045, 0.7114, 0.2145], ["O", "2i", 0.0817, 0.2222, 0.7703], ["O", "2i", 0.107, 0.861, 0.7236], ["O", "2i", 0.137, 0.2272, 0.438], ["O", "2i", 0.2198, 0.56, 0.0018], ["O", "2i", 0.2724, 0.9329, 0.014], ["O", "2i", 0.3253, 0.4466, 0.5065], ["O", "2i", 0.3319, 0.828, 0.3469], ["O", "2i", 0.4512, 0.3282, 0.8649], ["O", "2i", 0.4781, 0.764, 0.6874]], "relaxed_in": "r²SCAN", "starting_structure": "a measured one from the Crystallography Open Database"}, "notes_on_the_results": {"notes": ["Band gap in GLLB-SC, by GPAW, on the structure that r²SCAN gave: 2.98 eV, indirect, from the zone-boundary point k = (0, 0.5, 0) to the zone-boundary point k = (0.5, 0, 0.5). The least direct gap is 3.06 eV, at the zone-boundary point k = (0.5, 0, 0). Here k is in the reciprocal axes of the conventional cell.", "The Kohn–Sham levels lie 2.20 eV apart, and the derivative discontinuity raises the empty ones by 0.79 eV.", "Band gap in r²SCAN itself, by our DFT code in the ground state: 1.87 eV, indirect, from the zone-boundary point k = (0, 0.5, 0) to the zone-boundary point k = (0.5, 0, 0.5)."]}, "run_times": {"this_calculation": ["GPAW, GLLB-SC ground state and band-edge search (28 atoms, 3×3×3 k-mesh): 31 min on 16 vCPUs (AMD EPYC)."]}}